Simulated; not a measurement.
{"formula": "TiNbMo6", "space_group": "P4/mmm", "property": "relaxed structure and formation energy", "method": {"name": "r²SCAN", "program": "dft", "known_error": "On alloys and other crystals with few anions or none in our tests, it missed measured formation enthalpies by 0.05 eV per atom and volumes by 1.5% on average. Its competing phases and elements may have used any of our builds. Put on one zero, their energies agreed within 0.13 meV per atom in nine of ten, but about one magnetic run in fifty ended in another state."}, "notes": ["A learned potential took the relaxation's first steps, and DFT finished it. No distortion of lower symmetry was looked for, except any that an order of spins or orbitals brings, so the crystal may be unstable against one.", "The hull is built from a list of measured and predicted phases of these elements, in the same method. Most of those were relaxed by a learned potential and then loosely by DFT, which in a few left the potential's cell as it was.", "In our tests the cohesive energies of 22 transition metals missed by 0.4 eV per atom on average, and a compound carries its elements' errors in proportion.", "The states at the Fermi level are averaged over about 0.1 eV.", "A label such as Mo1 counts that element's sites, in the structure's order.", "The formation energy is relative to ω-Ti (lower in r²SCAN than its usual form), bcc Nb and bcc Mo.", "Our list of phases has no other structure of this formula, so none was compared."], "values": {"formation_energy_eV_per_atom": -0.103, "energy_above_hull_meV_per_atom": 25, "cohesive_energy_eV_per_atom": 5.72, "band_gap_eV": 0.0, "states_at_fermi_level_per_eV_per_atom": 0.57, "unenhanced_sommerfeld_coefficient_mJ_per_K2_per_mol_of_atoms": 1.34, "density_g_per_cm3": 9.39, "volume_Å3_per_atom": 15.84, "magnetic_order": "none", "dimensions_of_bonding": 3, "is_polar": false, "nearest_neighbours_Å": {"Mo–Mo": 2.74, "Nb–Mo": 2.74, "Ti–Mo": 2.74}, "neighbours": {"Ti": "14 Mo (8 at 2.74, 2 at 3.16 and 4 at 3.17 Å)", "Nb": "14 Mo (8 at 2.74, 2 at 3.16 and 4 at 3.17 Å)", "Mo1": "8 Mo at 2.74 Å, 2 Ti at 3.16 Å and 4 Nb at 3.17 Å", "Mo2": "8 Mo at 2.74 Å, 2 Nb at 3.16 Å and 4 Ti at 3.17 Å", "Mo3": "2 Ti at 2.74 Å, 10 Mo (4 at 2.74, 1 at 3.15 and 5 at 3.17 Å) and 2 Nb at 2.74 Å"}, "lowest_mixture_of_other_formulas": [{"formula": "TiMo4", "space_group": "R-3m", "share_of_atoms": 0.625, "formation_energy_eV_per_atom": -0.137, "structure_is_from": "OQMD"}, {"formula": "NbMo2", "space_group": "I4/mmm", "share_of_atoms": 0.375, "formation_energy_eV_per_atom": -0.114, "structure_is_from": "OQMD"}], "energy_above_that_mixture_meV_per_atom": 25}, "structure": {"cell": {"a": 4.477, "c": 6.324}, "sites": [["Ti", "1a", 0, 0, 0], ["Nb", "1d", 0.5, 0.5, 0.5], ["Mo", "1b", 0, 0, 0.5], ["Mo", "1c", 0.5, 0.5, 0], ["Mo", "4i", 0, 0.5, 0.2492]], "relaxed_in": "r²SCAN", "before_relaxation": {"source": "a calculated one from the Open Quantum Materials Database", "space_group": "P4/mmm", "cell": {"a": 4.491, "c": 6.353}, "sites": [["Ti", "1a", 0, 0, 0], ["Nb", "1d", 0.5, 0.5, 0.5], ["Mo", "1b", 0, 0, 0.5], ["Mo", "1c", 0.5, 0.5, 0], ["Mo", "4i", 0, 0.5, 0.2487]]}}, "notes_on_the_results": {"notes": ["The relaxed crystal is itself among the listed phases, one from OQMD.", "No lower state came from starting with parallel or opposed spins."]}, "run_times": {"relaxation_and_ground_state": ["The learned potential PET-MAD, first guess at the structure, which DFT may not use (8 atoms): 15 s on 4 vCPUs (AMD EPYC).", "r²SCAN single point, 11 runs: from 8 s (8 atoms, 256 k-points, light settings) to 32 s (16 atoms, 128 k-points, spin-polarised, light settings) on 4 vCPUs (AMD EPYC), summing to 2.9 min.", "r²SCAN relaxation (8 atoms, 294 k-points, 5 steps): 15 s on 4 vCPUs (AMD EPYC).", "r²SCAN relaxation (8 atoms, 720 k-points, 4 steps): 6 s on 16 vCPUs (AMD EPYC).", "r²SCAN single point with band energies (8 atoms, 392 k-points, bands at 186 k-points): 13 s on 4 vCPUs (AMD EPYC).", "Together these used 16 vCPU-minutes."]}}